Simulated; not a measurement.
{"formula": "Mg5RhAu6", "space_group": "Immm", "property": "relaxed structure and formation energy", "method": {"name": "r²SCAN", "program": "dft", "known_error": "On alloys and other crystals with few anions or none in our tests, it missed measured formation enthalpies by 0.05 eV per atom and volumes by 1.5% on average. Its competing phases and elements may have used any of our builds. Put on one zero, their energies agreed within 0.13 meV per atom in nine of ten, but about one magnetic run in fifty ended in another state."}, "notes": ["The values with spin–orbit coupling rest on a further run, with no atom moved. All the others leave it out.", "The hull is built from a list of measured and predicted phases of these elements, in the same method. Most of those were relaxed by a learned potential and then loosely by DFT, which in a few left the potential's cell as it was.", "In our tests the cohesive energies of 22 transition metals missed by 0.4 eV per atom on average, and a compound carries its elements' errors in proportion.", "The states at the Fermi level are averaged over about 0.1 eV.", "A label such as Mg1 counts that element's sites, in the structure's order.", "The formation energy is relative to hcp Mg, fcc Rh and fcc Au.", "Our list of phases has no other structure of this formula, so none was compared."], "values": {"formation_energy_eV_per_atom": -0.507, "energy_above_hull_meV_per_atom": 32, "cohesive_energy_eV_per_atom": 3.38, "band_gap_eV": 0.0, "states_at_fermi_level_per_eV_per_atom": 0.33, "unenhanced_sommerfeld_coefficient_mJ_per_K2_per_mol_of_atoms": 0.78, "density_g_per_cm3": 11.46, "volume_Å3_per_atom": 16.97, "magnetic_order": "none", "formation_energy_with_spin_orbit_eV_per_atom": -0.516, "band_gap_with_spin_orbit_eV": 0.0, "states_at_fermi_level_with_spin_orbit_per_eV_per_atom": 0.34, "dimensions_of_bonding": 3, "is_polar": false, "nearest_neighbours_Å": {"Mg–Au": 2.73, "Rh–Au": 2.84}, "neighbours": {"Mg1": "8 Au (4 at 2.73 and 4 at 2.81 Å) and 4 Mg at 3.17 Å", "Mg2": "8 Au (2 at 2.75, 4 at 2.83 and 2 at 2.96 Å), 2 Rh at 2.97 Å and 2 Mg at 3.20 Å", "Mg3": "8 Au (2 at 2.77, 4 at 2.79 and 2 at 2.81 Å) and 4 Mg (2 at 3.17 and 2 at 3.20 Å)", "Rh": "8 Au (4 at 2.84 and 4 at 2.89 Å) and 4 Mg at 2.97 Å [cuboctahedron]", "Au1": "6 Mg (2 at 2.73, 2 at 2.75 and 2 at 2.81 Å), 2 Rh at 2.89 Å and 4 Au at 3.12 Å", "Au2": "7 Mg at 2.77 to 2.96 Å, 1 Rh at 2.84 Å and 4 Au (2 at 3.11 and 2 at 3.12 Å)"}, "lowest_mixture_of_other_formulas": [{"formula": "Mg2Au3", "space_group": "I4/mmm", "share_of_atoms": 0.625, "formation_energy_eV_per_atom": -0.533, "structure_is_from": "Alexandria"}, {"formula": "Mg2RhAu", "space_group": "P4/mmm", "share_of_atoms": 0.292, "formation_energy_eV_per_atom": -0.59, "structure_is_from": "OQMD"}, {"formula": "Mg2RhAu5", "space_group": "Pbam", "share_of_atoms": 0.083, "formation_energy_eV_per_atom": -0.408, "structure_is_by_analogy": true}], "energy_above_that_mixture_meV_per_atom": 32}, "structure": {"cell": {"a": 4.385, "b": 7.011, "c": 13.253}, "sites": [["Mg", "2a", 0, 0, 0], ["Mg", "4i", 0, 0, 0.3486], ["Mg", "4j", 0.5, 0, 0.1727], ["Rh", "2d", 0.5, 0, 0.5], ["Au", "4h", 0, 0.2682, 0.5], ["Au", "8l", 0, 0.2461, 0.1669]], "relaxed_in": "r²SCAN", "before_relaxation": {"source": "a calculated one from the Alexandria database", "space_group": "Immm", "cell": {"a": 4.38, "b": 7.23, "c": 13.246}, "sites": [["Mg", "2a", 0, 0, 0], ["Mg", "4i", 0, 0, 0.352], ["Mg", "4j", 0.5, 0, 0.1742], ["Rh", "2d", 0.5, 0, 0.5], ["Au", "4h", 0, 0.2712, 0.5], ["Au", "8l", 0, 0.2429, 0.167]]}}, "notes_on_the_results": {"notes": ["DFT reaches this structure both by itself and after a learned potential has taken the relaxation's first steps. No distortion of lower symmetry was looked for, except any that an order of spins or orbitals brings, so the crystal may be unstable against one.", "No lower state came from starting with parallel or opposed spins."]}, "run_times": {"relaxation_and_ground_state": ["The learned potential PET-MAD, first guess at the structure, which DFT may not use (12 atoms): 8 s on 4 vCPUs (Intel Xeon).", "r²SCAN single point, 9 runs (12 atoms): from 10 s (160 k-points, light settings) to 20 s (160 k-points, spin-polarised, light settings) on 4 vCPUs (AMD EPYC), summing to 2.3 min.", "r²SCAN single point, 5 runs: from 12 s (12 atoms, 480 k-points) to 35 s (24 atoms, 120 k-points, spin-polarised, light settings) on 16 vCPUs (AMD EPYC), summing to 2.0 min.", "r²SCAN relaxation (12 atoms, 192 k-points, 8 steps): 16 s on 16 vCPUs (AMD EPYC).", "r²SCAN relaxation (12 atoms, 64 k-points, 5 steps): 18 s on 4 vCPUs (AMD EPYC).", "r²SCAN single point with band energies (12 atoms, 243 k-points, bands at 193 k-points): 16 s on 16 vCPUs (AMD EPYC).", "r²SCAN single point with density of states (12 atoms, 135 k-points, 1,080-point k-mesh for the density of states): 13 s on 16 vCPUs (AMD EPYC).", "r²SCAN+SOC single point with density of states (12 atoms, 135 k-points, 1,080-point k-mesh for the density of states): 41 s on 16 vCPUs (AMD EPYC).", "Together these used 65 vCPU-minutes."]}}